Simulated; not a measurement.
{"formula": "ZrIr6Si4", "space_group": "P-6m2", "property": "relaxed structure and formation energy", "method": {"name": "r²SCAN", "program": "our DFT code", "known_error": "On alloys and other crystals with few anions or none in our tests, it missed measured formation enthalpies by 0.05 eV per atom and volumes by 1.5% on average. Its competing phases and elements may have used one too. Put on one zero, their energies agreed within 0.13 meV per atom in nine of ten, but about one magnetic run in fifty ended in another state."}, "notes": ["A learned potential took the relaxation's first steps, and DFT finished it. No distortion of lower symmetry was looked for, except any that an order of spins or orbitals brings, so the crystal may be unstable against one.", "The values with spin–orbit coupling rest on a further run, with no atom moved. All the others leave it out. In our tests on six compounds, our DFT code and VASP differed by 0.01 eV per atom on average in the coupling's effect on the formation energy.", "The hull is built from a list of measured and predicted phases of these elements, in the same method. Most of those were relaxed by a learned potential and then loosely by DFT, which in a few left the potential's cell as it was.", "In our tests the cohesive energies of 22 transition metals missed by 0.4 eV per atom on average, and a compound carries its elements' errors in proportion.", "The states at the Fermi level are averaged over about 0.1 eV.", "A label such as Ir1 counts that element's sites, in the structure's order.", "The formation energy is relative to ω-Zr (lower in r²SCAN than its usual form), fcc Ir and diamond Si.", "Our list of phases has no other structure of this formula, so none was compared."], "structure": {"cell": {"a": 6.952, "c": 3.786}, "sites": [["Zr", "1a", 0, 0, 0], ["Ir", "3j", 0.5322, 0.4678, 0], ["Ir", "3k", 0.1941, 0.8059, 0.5], ["Si", "1c", "1/3", "2/3", 0], ["Si", "3k", 0.8032, 0.1968, 0.5]], "relaxed_in": "r²SCAN", "before_relaxation": {"source": "a guess, made by putting other elements into another crystal's structure, and relaxing or resizing it with learned potentials", "space_group": "P-6m2", "cell": {"a": 6.914, "c": 3.819}, "sites": [["Zr", "1a", 0, 0, 0], ["Ir", "3j", 0.5315, 0.4685, 0], ["Ir", "3k", 0.195, 0.805, 0.5], ["Si", "1c", "1/3", "2/3", 0], ["Si", "3k", 0.8026, 0.1974, 0.5]]}}, "values": {"formation_energy_eV_per_atom": -0.831, "energy_above_hull_meV_per_atom": 17, "cohesive_energy_eV_per_atom": 6.93, "band_gap_eV": 0.0, "states_at_fermi_level_per_eV_per_atom": 0.45, "unenhanced_sommerfeld_coefficient_mJ_per_K2_per_mol_of_atoms": 1.07, "density_g_per_cm3": 14.22, "volume_Å3_per_atom": 14.41, "magnetic_order": "none", "formation_energy_with_spin_orbit_eV_per_atom": -0.803, "band_gap_with_spin_orbit_eV": 0.0, "states_at_fermi_level_with_spin_orbit_per_eV_per_atom": 0.45, "dimensions_of_bonding": 3, "is_polar": false, "nearest_neighbours_Å": {"Ir–Si": 2.35, "Zr–Ir": 3.01}, "neighbours": {"Zr": "6 Ir at 3.01 Å, 6 Si at 3.03 Å and 2 Zr at 3.79 Å [6 more Ir at 3.50 Å]", "Ir1": "5 Si (1 at 2.39 and 4 at 2.50 Å) and 6 Ir (2 at 2.80 and 4 at 2.85 Å)", "Ir2": "4 Si (2 at 2.35 and 2 at 2.53 Å), 6 Ir (4 at 2.85 and 2 at 2.90 Å) and 2 Zr at 3.01 Å [distorted cuboctahedron]", "Si1": "9 Ir (3 at 2.39 and 6 at 2.53 Å) [tricapped trigonal prism]", "Si2": "6 Ir (2 at 2.35 and 4 at 2.50 Å), 2 Si at 2.85 Å and 2 Zr at 3.03 Å"}, "lowest_mixture_of_other_formulas": [{"formula": "Zr2Ir12Si7", "space_group": "P-3", "share_of_atoms": 0.636, "formation_energy_eV_per_atom": -0.843, "structure_is_by_analogy": true}, {"formula": "Zr4Ir13Si9", "space_group": "Pmmn", "share_of_atoms": 0.197, "formation_energy_eV_per_atom": -0.964, "structure_is_by_analogy": true}, {"formula": "IrSi", "space_group": "Pnma", "share_of_atoms": 0.167, "formation_energy_eV_per_atom": -0.731, "structure_is_from": "the Materials Project"}], "energy_above_that_mixture_meV_per_atom": 17}, "notes_on_the_results": {"notes": ["The relaxed crystal is itself among the listed phases, one built by analogy with a form of ZrRh₆Si₄.", "No lower state came from starting with parallel spins."]}, "run_times": {"relaxation_and_ground_state": ["The learned potential PET-MAD, first guess at the structure, which DFT may not use (11 atoms): 15 s on 4 vCPUs (Intel Xeon).", "Our DFT code, r²SCAN single point, 5 runs (11 atoms): from 10 s (225 k-points, light settings) to 25 s (225 k-points, spin-polarised, light settings) on 4 vCPUs (AMD EPYC), summing to 88 s.", "Our DFT code, r²SCAN relaxation (11 atoms, 360 k-points, 6 steps): 15 s on 16 vCPUs (AMD EPYC).", "Our DFT code, r²SCAN single point with band energies (11 atoms, 396 k-points, bands at 144 k-points): 12 s on 16 vCPUs (AMD EPYC).", "Our DFT code, r²SCAN single point with density of states (11 atoms, 200 k-points, 1,600-point k-mesh for the density of states): 31 s on 4 vCPUs (AMD EPYC).", "Our DFT code, r²SCAN+SOC single point with density of states (11 atoms, 200 k-points, 1,600-point k-mesh for the density of states): 33 s on 16 vCPUs (AMD EPYC).", "Together these used 25 vCPU-minutes."]}}